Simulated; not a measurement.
{"step": "Hf(NH)Br2* → HfNBr2* + H*", "face": "HfN(100)", "about": "Part of a network of reactions for the thermal atomic layer deposition of HfN on itself. The slab was cut from the crystal at rev-vdW-DF2's lattice (a = 4.529 Å), and is 6.9 Å thick, with its lowest 50% of atoms held and Hf and N outermost. In rev-vdW-DF2 it had the lowest surface energy of 6 endings with the film's own formula, of 6 low-index faces that aren't polar, each in its smallest cell. In rev-vdW-DF2's tests of this slab with Cl, CO and an adatom, a finer k-mesh than the energies' moved an energy of adsorption by up to 0.02 eV (1.1%), a wider cell (where the site was the same) by 0.01 eV (0.6%), and more held layers by 0.07 eV (3.0%), where the percentages are of those energies' mean size. Its low work function can bring the program's warning of density in the vacuum, but 7.5 Å more vacuum moved the energies of NH₃, NH₂ and Br by at most 0.001 eV (0.1% of their binding). Vibrations are taken on a rigid slab, so by the reduced mass the stretch of a bond to one of its N, other than H's, can be a quarter or more too low.", "method": "Plane-wave PAW DFT in our DFT code. rev-vdW-DF2 made the structures and vibrations, from starts that learned potentials proposed, and r²SCAN+rVV10, optB88-vdW and RPBE are single points on those structures. optB88-vdW is close kin to rev-vdW-DF2, so their agreement shows little, and RPBE has no dispersion, so it binds large fragments too weakly. A star marks what is adsorbed. Each fragment is alone in its cell on a clean face, where a film that grows is crowded and rough. Energies are electronic, with no zero-point energy unless they say so. The slab is Hf40N40, with its lowest 40 atoms held, in a cell of 1.03 nm² by 22.5 Å, with a dipole correction. Its k-mesh is 2×2 shifted for structures and 3×3 for energies, which are extrapolated from a Gaussian smearing of 0.2 eV. Each energy had a search for lower electronic states. rev-vdW-DF2's also tested for a magnet, and the other methods have spin only where it found one. Wavenumbers are with the slab held still, so by the reduced mass the stretch of a bond to one of its atoms is too low, by up to about half where that atom is much the lighter. Reactants and products are each at their lowest found, and apart, from runs that aren't among those timed here. Atoms count as bonded within 1.22 times the sum of their covalent radii plus 0.1 Å, and hollows of different stacking aren't told apart.", "search": "The learned potential PET-MAD began 18 scans and 40 guesses with the bonds half made, and refined the lowest, which it also tried at 24 other places. Another learned potential climbed from 32 copies of the lowest tops. DFT tried 1 of the lowest paths, and a lower one may exist. Moves between sites and conformers are taken to be faster than the step. One calculator jumped between all these structures, which is the likely cause of any warning on its trajectory's energy.", "known_errors": ["Against 15 barriers of small molecules on Ru, Rh, Ir and NiAl, derived from measurements (three are those of functionals that match molecular beams, one of them RPBE), the mean absolute error was 0.41 eV (46% of the mean size) in rev-vdW-DF2, 0.50 (55%) in r²SCAN+rVV10, 0.35 (39%) in optB88-vdW and 0.16 (18%) in RPBE. On average rev-vdW-DF2 put the 7 from the gas 0.56 eV (77%) too low, the 5 splittings on the surface 0.29 eV (31%) too low and the 3 recombinations 0.28 eV (22%) too high. In rev-vdW-DF2, 29 differences between them of over 0.2 eV (0.87 on average) were 58% off, and 86% had the right sign. So rev-vdW-DF2 missed our pass mark (0.2 eV and 25%, with differences under 50% off and 85% right in sign). RPBE met it. Trends between faces are barely tested. No measured case had a halogen, a precursor or a large ligand, or was on Mo or a silicide.", "In all 26 whole reactions that were checked against tabulated enthalpies (of metal halides, carbonyls and RuO₄), all four methods put the way from the gaseous precursor to the film too far uphill, by a mean 1.6 to 1.9 eV a molecule (47% to 57% of the mean size). Their spread doesn't show this error, and how it's shared among the steps is unknown.", "A random 162 steps were searched again on PET-MAD alone, about three times as hard and from another seed. In rev-vdW-DF2 its top was over 0.1 eV lower (about 14% of a typical barrier) in 24, and that much higher in 11. Only 10 of the lower ones were converged saddles that lead to the products, and those were at most 0.5 eV lower.", "As a test of the program alone, VASP made r²SCAN+rVV10 single points on the same structures for 1099 steps of smaller fragments without spin. Its barriers differed from our DFT code's by a mean 0.004 eV (0.6% of their mean size), and by at most 0.03."], "outcome": "The top is a saddle that was converged on DFT's forces, with a negative curvature along its mode. DFT relaxations from its two sides gave the structures before and after it. Those could stop at 0.05 eV/Å, so either may be a shelf and no true minimum.", "top_above_the_reactants_eV": {"rev-vdW-DF2": 1.01, "r²SCAN+rVV10": 0.9, "optB88-vdW": 0.99, "RPBE": 1.03, "range": "0.13 eV, 13% of their mean size (0.11 eV without RPBE)"}, "reaction_energy_eV": {"rev-vdW-DF2": 0.05, "r²SCAN+rVV10": -0.16, "optB88-vdW": -0.08, "RPBE": -0.08, "range": "0.21 eV, of values near zero (0.21 eV without RPBE)", "signs": "differ"}, "rates": {"about": "By transition-state theory, at kT/h over the highest in free energy of the top and the two sides, with no tunnelling, diffusion or count of equivalent paths. Where two fragments meet, a constant is per site, and is to be multiplied by both coverages. The adsorbate's atoms vibrate harmonically on a rigid slab, with imaginary modes and those under 50 cm⁻¹ raised to that, which understates the entropy of what is loosely bound.", "°C": [200, 300, 400], "forward": {"rev-vdW-DF2_zero_point_change_to_the_top_eV": -0.11, "rev-vdW-DF2_prefactor_over_the_top_at_300_°C_per_s": "2.8e+12", "log10_rate_constant_per_s": {"rev-vdW-DF2": [2.9, 4.6, 5.8], "r²SCAN+rVV10": [4.1, 5.5, 6.6], "optB88-vdW": [3.1, 4.7, 5.9], "RPBE": [2.7, 4.4, 5.6], "range": [1.4, 1.1, 1.0], "range_without_RPBE": [1.2, 0.9, 0.8]}}, "backward": {"rev-vdW-DF2_zero_point_change_to_the_top_eV": -0.02, "rev-vdW-DF2_prefactor_over_the_top_at_300_°C_per_s": "6.4e+12", "log10_rate_constant_per_s": {"rev-vdW-DF2": [2.7, 4.5, 5.8], "r²SCAN+rVV10": [1.6, 3.6, 5.0], "optB88-vdW": [1.4, 3.5, 4.9], "RPBE": [1.1, 3.2, 4.6], "range": [1.6, 1.3, 1.2], "range_without_RPBE": [1.3, 1.0, 0.9]}}}, "in_rev-vdW-DF2": {"apart": {"Hf(NH)Br2*": "Hf to 4 Hf and 1 N; Br to 1 Hf (×2); N to 1 Hf", "HfNBr2*": "Hf to 4 Hf and 1 N; Br to 1 Hf (×2); N to 1 Hf", "H*": "H to 1 Hf"}, "along_the_path": {"before": {"eV_against_the_top_on_the_structures_mesh": -0.89, "parting_N4–H5_Å": 1.02, "bonded": "Hf to 4 Hf and 1 N; Br to 1 Hf (×2); N to 1 Hf"}, "top": {"eV_against_the_top_on_the_structures_mesh": 0.0, "parting_N4–H5_Å": 1.38, "bonded": "Hf to 4 Hf and 1 N; Br to 1 Hf (×2); N to 1 Hf"}, "after": {"eV_against_the_top_on_the_structures_mesh": -1.66, "parting_N4–H5_Å": 2.85, "bonded": "Hf to 4 Hf and 1 N; Br to 1 Hf (×2); N to 1 Hf; H to 1 Hf"}}, "at_the_top": {"bonds_to_the_slab_Å": {"Hf1–N(s)": [2.1], "Hf1–Hf(s)": [3.04, 3.16, 3.23, 3.27], "Br2–Hf(s)": [2.77], "Br3–Hf(s)": [2.79], "N4–Hf(s)": [2.07]}, "own_bonds_Å": {"Hf1–Br2": 2.74, "Hf1–Br3": 2.79, "Hf1–N4": 1.92, "Hf1–H5": 1.97}, "bader_charge_e": -1.12, "bader_charges_e": {"Hf1": 1.73, "Br2": -0.68, "Br3": -0.7, "N4": -1.32, "H5": -0.15}, "work_function_eV": {"clean": 2.87, "with_it": 3.99}, "d_band_centre_of_the_bonded_atoms_when_clean_eV": 1.44, "largest_move_of_a_slab_atom_Å": 0.29, "wavenumbers_cm-1": "1297i 45 59 71 89 106 115 143 154 177 237 516 727 792 1483", "structure_Å": "Hf1 0.00 0.00 2.13; Br2 2.51 -0.96 2.71; Br3 1.06 2.51 2.73; N4 -1.21 -1.49 2.11; H5 -1.94 -0.33 2.00; Hf(s) 1.12 2.18 -0.04; Hf(s) 2.18 -0.98 -0.04; Hf(s) -2.02 1.13 -0.01; Hf(s) -1.00 -2.05 0.13; N(s) 0.11 0.07 0.04"}}, "run_times": ["a search for a fragment's poses with the learned potential PET-MAD (85 atoms): 314 s on 16 vCPUs (Intel Xeon).", "a search for a step's saddles with the learned potential PET-MAD (85 atoms): 705 s on 16 vCPUs (Intel Xeon).", "rev-vdW-DF2 search for a saddle and its ends in our DFT code, with the learned potential PET-MAD choosing the steps (85 atoms): 1,002 s on 16 vCPUs (Intel Xeon).", "rev-vdW-DF2 relaxation of a slab in our DFT code (80 atoms): 41 s on 16 vCPUs (AMD EPYC).", "rev-vdW-DF2 single point on a slab in our DFT code, with a search for lower electronic states, 3 runs (80 to 85 atoms): 29 to 1,180 s each on 16 vCPUs (AMD EPYC, Intel Xeon).", "r²SCAN+rVV10 single point on a slab in our DFT code, with a search for lower electronic states, 2 runs (80 to 85 atoms): 308 to 399 s each on 16 vCPUs (AMD EPYC, Intel Xeon).", "optB88-vdW single point on a slab in our DFT code, with a search for lower electronic states, 2 runs (80 to 85 atoms): 79 to 164 s each on 16 vCPUs (Intel Xeon).", "RPBE single point on a slab in our DFT code, with a search for lower electronic states, 2 runs (80 to 85 atoms): 51 to 52 s each on 16 vCPUs (AMD EPYC).", "searches for saddles and their ends with a learned potential, and not DFT (85 atoms): 13 s on one shared H100.", "rev-vdW-DF2 force constants of an adsorbate by finite differences in our DFT code (85 atoms): 1,104 s on 16 vCPUs (Intel Xeon)."]}